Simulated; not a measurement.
{"material": "amorphous SiO₂/largely crystalline HfO₂ with an oxide layer of Te, at 10.9×10¹⁴ cations/cm²", "family": "thinner and thicker dipole layers between amorphous silica and largely crystalline hafnia", "design": {"dopant": "Te", "codopant": null, "share": 50, "cations": 12}, "added_cations_1e14_per_cm2": {"Te": 10.88}, "method": "Learned potentials made this structure. NEP89 quenched the two films, and PET-MAD relaxed them, and then, with every mass set to 25 u, melted the middle of the stack at 5000 K, held it at 3200 K for 4.5 ps, cooled it to 1400 K in 9 ps and then to 100 K, and relaxed it. r²SCAN at 500 eV (PAW, Γ point, dipole correction) then relaxed it for up to 12 steps, towards 0.12 eV/Å. Atoms tagged 0 stayed where the potentials put them, and those tagged 2 moved as one body. The undoped stacks' and crystalline oxides' values were calculated beforehand in the DFT code, with the same PAW files. A threshold shift is the vacuum step of a blank, which is the same stack with a layer of HfO₂, less this stack's. The blank's layer has as many cations as this one. What HSE06 adds to the blank is taken from a blank with eight. No cell was tested for whether bonds still join the silica to the hafnia.", "check_against_measurements": "At this dose the method failed its check. With La, Al and Y, mean shifts from the blank were 0.37 V off, where predicting no shift gives 0.29, though the three came out in the measured order. From the stack with no layer, which wasn't the check's zero, they were 0.20 V off. The measured values were interpolated or scaled from other doses, and the other elements and quantities are unchecked at this one. No measured shift was compared for Te.", "limits": "There is no silicon channel, gate metal or fixed charge, and the layer was put at the interface by hand. The potentials have no explicit long-range electrostatics. PET-MAD's energies favour large dipoles more than r²SCAN's do, so it probably exaggerates differences between layers. The slab's free faces can set its gap. The melt's height is fixed by an assumed volume for each oxide, which the added thickness mostly repeats.", "note": "This is one small glass. Its step scatters from glass to glass by 0.6 to 1.2 V, depending on the layer, so only the mean of many is a prediction. A state's shares are as the DFT code divides it among the atoms, and another division would give other shares.", "zero_of_the_shifts": "The blank only adds HfO₂ to HfO₂, which should shift nothing, yet its vacuum step lies 0.41 ± 0.05 V from that of the stack with no layer, for an unknown cause. So the zero of these shifts is unsure by about that much, and those from the blank were mostly more negative than the measured ones.", "threshold_shift_of_all_cells_V": {"mean": -0.941, "standard_error": 0.08, "cells": 128, "mean_from_the_stack_with_no_layer": -0.531}, "r2SCAN": {"vacuum_step_hafnia_less_silica_eV": -1.554, "slab_gap_eV": 3.335, "highest_filled_state_shares": {"Si": 0.0, "O": 0.79, "Hf": 0.03, "Te": 0.19}, "lowest_empty_state_shares": {"Si": 0.01, "O": 0.41, "Hf": 0.01, "Te": 0.57}, "threshold_shift_V": -1.007, "largest_force_left_eV_per_angstrom": 0.117, "dopants": {"Te": {"effective_coordination_number": 3.51, "oxygen_bond_angstrom": 1.945, "share_of_its_oxygens_on_Si": 0.38, "share_of_its_oxygens_on_Hf": 0.38}}, "Si_O_Si_bridges": 42, "oxygens_on_one_Si": 13, "O_O_bonds": 0}, "structure_from_the_learned_potentials": {"cell_angstrom": [10.5, 10.5, 32.0], "elements": "Si O O O O O Si Si Si O O Si O O O O Si O Si O O Si Si O O O Si O O Si O O Si Si O Si O Si O O Si Si Si O O O O O Si O O O O O O O O O Si O O O Si O Si O Si O O O Si O Hf Hf Hf O O O O O O O O O O O O Hf Hf Hf O O Hf Hf Hf O Hf Hf O Hf Hf O O O O O Hf O O O Hf Hf O Hf O O O Hf O Hf O O O O O O O O Hf O O O O O O Hf Hf Hf O Hf O O O O O Te O O O O Te O O Te O Te O Te O O Te O O O O Te Te O O O Te O O O O Te O O Te Te", "tags": "111000101110100101011000000101000111100011001001010100101011011010010101222211222112211111121122212121211122111121112212211112222212212122211122111111111111111111111111111111111111", "positions_angstrom": [[0.981, 6.803, 12.758], [8.873, 5.272, 10.015], [4.286, 10.072, 9.867], [1.648, 9.165, 5.726], [3.771, 7.743, 5.348], [7.476, 1.032, 5.989], [3.708, 3.01, 12.604], [8.667, 5.42, 8.402], [7.877, 4.597, 11.118], [3.354, 3.52, 17.712], [7.214, 3.336, 10.376], [5.131, 8.196, 6.135], [0.279, 0.27, 12.602], [7.151, 5.95, 8.282], [3.136, 3.356, 7.291], [8.311, 8.529, 17.707], [9.757, 3.975, 6.38], [10.219, 6.357, 13.695], [4.71, 3.02, 7.263], [4.78, 2.741, 11.44], [1.911, 4.369, 9.442], [0.182, 9.459, 6.342], [2.316, 7.725, 6.044], [6.136, 0.165, 8.011], [9.752, 8.157, 6.005], [8.655, 4.036, 7.568], [6.038, 0.501, 6.452], [6.437, 3.422, 18.098], [9.465, 2.635, 5.575], [1.479, 4.386, 11.003], [4.958, 1.707, 6.325], [1.26, 6.576, 5.625], [10.224, 6.617, 6.19], [3.275, 9.092, 10.661], [8.143, 9.057, 14.948], [5.821, 2.525, 10.241], [7.48, 3.616, 15.527], [5.891, 5.716, 7.293], [1.317, 1.88, 8.593], [0.708, 3.971, 7.097], [5.873, 10.259, 9.541], [6.54, 6.482, 12.788], [0.189, 0.71, 8.752], [9.818, 6.382, 7.761], [9.361, 8.917, 10.976], [0.458, 9.828, 7.918], [9.933, 0.17, 5.626], [6.358, 1.026, 10.392], [9.016, 1.282, 6.342], [2.236, 2.962, 15.479], [6.062, 6.858, 6.119], [10.307, 0.544, 10.313], [9.345, 1.273, 7.963], [4.539, 5.926, 8.185], [3.53, 7.611, 10.019], [2.402, 7.455, 7.654], [1.744, 9.572, 10.49], [9.585, 5.311, 5.452], [7.044, 9.997, 14.091], [2.693, 4.108, 12.001], [4.741, 8.423, 7.706], [0.801, 8.354, 12.416], [0.334, 9.57, 11.391], [5.104, 2.772, 8.808], [7.824, 9.006, 11.425], [5.697, 9.625, 5.629], [1.774, 3.389, 8.162], [0.921, 5.833, 11.441], [5.662, 4.224, 6.694], [6.561, 5.43, 11.583], [3.788, 7.325, 8.461], [6.826, 9.081, 10.137], [4.417, 4.618, 26.212], [7.917, 9.871, 26.23], [6.166, 1.954, 25.115], [7.917, 0.839, 24.838], [6.183, 7.336, 22.997], [1.29, 5.221, 21.669], [6.168, 8.576, 26.599], [4.418, 3.365, 24.627], [7.92, 8.62, 24.645], [1.238, 10.373, 21.206], [0.433, 2.435, 20.726], [6.164, 5.766, 26.645], [6.163, 0.52, 26.651], [5.609, 9.276, 14.245], [7.036, 6.318, 18.671], [9.902, 6.197, 21.259], [4.598, 8.624, 22.468], [4.756, 3.111, 19.072], [5.355, 7.874, 20.656], [4.417, 0.838, 24.83], [7.897, 8.724, 22.493], [7.866, 3.39, 22.472], [4.416, 9.873, 26.227], [0.916, 0.839, 24.831], [0.916, 4.62, 26.218], [6.12, 5.999, 21.19], [4.419, 8.618, 24.644], [6.073, 0.855, 21.221], [7.915, 4.618, 26.216], [6.273, 4.668, 22.715], [2.667, 0.522, 26.648], [7.538, 9.872, 20.514], [4.091, 10.447, 21.652], [5.014, 1.03, 19.352], [2.668, 7.208, 25.124], [9.663, 3.326, 26.591], [7.595, 4.565, 20.552], [5.016, 2.142, 16.142], [4.435, 3.54, 22.557], [0.814, 3.363, 22.428], [9.67, 8.579, 26.601], [0.831, 8.753, 22.442], [7.886, 1.893, 21.067], [8.954, 6.356, 16.064], [7.917, 6.094, 24.832], [9.666, 1.957, 25.119], [9.669, 7.445, 23.013], [9.668, 7.21, 25.126], [2.668, 5.767, 26.645], [2.66, 2.522, 22.977], [9.528, 9.911, 22.347], [9.752, 5.608, 19.361], [9.672, 2.096, 22.959], [2.668, 3.327, 26.583], [0.912, 3.366, 24.633], [9.668, 0.522, 26.652], [2.667, 1.956, 25.114], [7.916, 3.367, 24.63], [6.254, 9.903, 22.718], [9.666, 5.767, 26.645], [0.918, 6.091, 24.831], [4.008, 5.605, 22.068], [0.917, 8.617, 24.644], [9.662, 0.932, 20.963], [0.917, 9.873, 26.226], [6.167, 7.209, 25.124], [6.166, 3.324, 26.584], [7.021, 8.358, 19.295], [5.024, 6.756, 13.273], [9.658, 0.914, 18.89], [4.418, 6.092, 24.827], [2.667, 8.579, 26.598], [1.864, 0.828, 18.254], [2.92, 5.525, 20.462], [7.343, 5.933, 14.107], [5.653, 8.944, 17.994], [5.334, 2.776, 20.99], [0.425, 3.114, 11.063], [1.527, 1.414, 14.537], [6.123, 2.084, 23.054], [0.093, 1.443, 16.166], [9.837, 1.903, 12.033], [4.462, 3.57, 13.905], [3.84, 8.129, 13.88], [0.638, 7.665, 20.869], [3.969, 3.789, 15.846], [2.699, 8.005, 22.861], [4.871, 5.169, 19.747], [6.971, 2.057, 16.343], [3.748, 9.041, 12.212], [7.957, 7.25, 21.005], [2.812, 1.702, 13.026], [3.002, 3.64, 20.578], [2.8, 0.585, 20.248], [3.92, 9.604, 17.53], [7.623, 10.174, 12.56], [7.078, 1.017, 14.658], [3.139, 9.401, 19.348], [8.153, 4.779, 18.695], [9.516, 4.589, 22.484], [8.732, 4.216, 12.458], [0.192, 2.546, 13.712], [2.424, 6.731, 13.513], [7.58, 7.687, 16.192], [3.258, 8.108, 16.741], [7.4, 7.71, 12.27], [9.025, 5.039, 14.437], [0.419, 1.986, 17.954]]}, "structure_after_r2SCAN": {"cell_angstrom": [10.5, 10.5, 32.0], "elements": "Si O O O O O Si Si Si O O Si O O O O Si O Si O O Si Si O O O Si O O Si O O Si Si O Si O Si O O Si Si Si O O O O O Si O O O O O O O O O Si O O O Si O Si O Si O O O Si O Hf Hf Hf O O O O O O O O O O O O Hf Hf Hf O O Hf Hf Hf O Hf Hf O Hf Hf O O O O O Hf O O O Hf Hf O Hf O O O Hf O Hf O O O O O O O O Hf O O O O O O Hf Hf Hf O Hf O O O O O Te O O O O Te O O Te O Te O Te O O Te O O O O Te Te O O O Te O O O O Te O O Te Te", "tags": "111000101110100101011000000101000111100011001001010100101011011010010101222211222112211111121122212121211122111121112212211112222212212122211122111111111111111111111111111111111111", "positions_angstrom": [[1.022, 6.833, 12.724], [8.904, 5.28, 10.006], [4.343, 10.067, 9.893], [1.648, 9.165, 5.726], [3.771, 7.743, 5.348], [7.476, 1.032, 5.989], [3.808, 3.067, 12.613], [8.667, 5.42, 8.402], [7.916, 4.598, 11.107], [3.592, 3.662, 17.701], [7.261, 3.347, 10.341], [5.131, 8.196, 6.135], [0.378, 0.296, 12.59], [7.151, 5.95, 8.282], [3.136, 3.356, 7.291], [8.518, 8.577, 17.604], [9.757, 3.975, 6.38], [10.22, 6.464, 13.636], [4.71, 3.02, 7.263], [4.855, 2.762, 11.437], [1.932, 4.368, 9.438], [0.182, 9.459, 6.342], [2.316, 7.725, 6.044], [6.136, 0.165, 8.011], [9.752, 8.157, 6.005], [8.655, 4.036, 7.568], [6.038, 0.501, 6.452], [6.691, 3.506, 18.045], [9.465, 2.635, 5.575], [1.542, 4.385, 11.01], [4.958, 1.707, 6.325], [1.26, 6.576, 5.625], [10.224, 6.617, 6.19], [3.307, 9.1, 10.661], [8.21, 9.062, 14.882], [5.866, 2.535, 10.222], [7.678, 3.595, 15.452], [5.891, 5.716, 7.293], [1.317, 1.88, 8.593], [0.708, 3.971, 7.097], [5.919, 10.264, 9.545], [6.595, 6.476, 12.778], [0.189, 0.71, 8.752], [9.818, 6.382, 7.761], [9.417, 8.917, 10.983], [0.458, 9.828, 7.918], [9.933, 0.17, 5.626], [6.408, 1.039, 10.376], [9.016, 1.282, 6.342], [2.394, 3.071, 15.481], [6.062, 6.858, 6.119], [10.317, 0.552, 10.316], [9.345, 1.273, 7.963], [4.539, 5.926, 8.185], [3.536, 7.617, 10.019], [2.402, 7.455, 7.654], [1.798, 9.633, 10.458], [9.585, 5.311, 5.452], [7.089, 10.003, 14.057], [2.777, 4.141, 11.989], [4.741, 8.423, 7.706], [0.894, 8.379, 12.355], [0.388, 9.607, 11.365], [5.104, 2.772, 8.808], [7.874, 9.006, 11.406], [5.697, 9.625, 5.629], [1.774, 3.389, 8.162], [0.958, 5.821, 11.442], [5.662, 4.224, 6.694], [6.598, 5.426, 11.57], [3.788, 7.325, 8.461], [6.889, 9.087, 10.107], [4.739, 4.683, 26.158], [8.24, 9.935, 26.176], [6.489, 2.018, 25.061], [8.239, 0.903, 24.784], [6.505, 7.404, 22.939], [1.597, 5.283, 21.595], [6.491, 8.641, 26.545], [4.74, 3.43, 24.573], [8.243, 8.684, 24.591], [1.554, 10.435, 21.188], [0.762, 2.487, 20.684], [6.487, 5.83, 26.591], [6.486, 0.584, 26.597], [5.656, 9.29, 14.235], [7.318, 6.383, 18.644], [10.202, 6.258, 21.193], [4.909, 8.689, 22.414], [5.023, 3.17, 19.023], [5.655, 7.931, 20.607], [4.739, 0.902, 24.776], [8.2, 8.784, 22.448], [8.172, 3.451, 22.419], [4.739, 9.937, 26.173], [1.239, 0.904, 24.777], [1.239, 4.684, 26.163], [6.436, 6.058, 21.139], [4.742, 8.682, 24.59], [6.384, 0.915, 21.158], [8.238, 4.682, 26.162], [6.585, 4.734, 22.66], [2.989, 0.587, 26.594], [7.833, 9.927, 20.458], [4.401, 10.504, 21.588], [5.3, 1.103, 19.285], [2.991, 7.273, 25.07], [9.986, 3.391, 26.536], [7.893, 4.614, 20.484], [5.171, 2.278, 16.111], [4.758, 3.606, 22.504], [1.131, 3.432, 22.375], [9.992, 8.643, 26.547], [1.138, 8.8, 22.389], [8.199, 1.947, 21.031], [9.032, 6.373, 16.018], [8.24, 6.158, 24.778], [9.988, 2.021, 25.065], [9.982, 7.495, 22.952], [9.991, 7.274, 25.071], [2.991, 5.831, 26.591], [2.978, 2.597, 22.918], [9.834, 9.962, 22.312], [10.023, 5.673, 19.294], [9.997, 2.16, 22.905], [2.99, 3.391, 26.529], [1.235, 3.431, 24.579], [9.99, 0.586, 26.598], [2.989, 2.02, 25.06], [8.239, 3.431, 24.576], [6.566, 9.97, 22.666], [9.989, 5.831, 26.591], [1.241, 6.156, 24.777], [4.307, 5.671, 22.016], [1.24, 8.681, 24.589], [9.974, 0.992, 20.959], [1.239, 9.938, 26.172], [6.49, 7.273, 25.07], [6.488, 3.389, 26.53], [7.303, 8.431, 19.249], [5.08, 6.753, 13.272], [9.949, 0.983, 18.888], [4.741, 6.156, 24.772], [2.989, 8.643, 26.543], [2.14, 0.935, 18.237], [3.232, 5.59, 20.406], [7.418, 5.933, 14.084], [5.902, 9.023, 17.974], [5.641, 2.839, 20.932], [0.518, 3.092, 11.092], [1.663, 1.517, 14.593], [6.436, 2.155, 22.995], [0.286, 1.571, 16.222], [9.928, 1.916, 12.08], [4.59, 3.667, 13.879], [3.89, 8.104, 13.863], [0.944, 7.725, 20.81], [4.123, 3.91, 15.824], [3.012, 8.067, 22.805], [5.169, 5.232, 19.714], [7.107, 2.084, 16.286], [3.756, 9.032, 12.222], [8.264, 7.314, 20.949], [2.928, 1.766, 13.084], [3.31, 3.711, 20.506], [3.097, 0.639, 20.208], [4.145, 9.559, 17.498], [7.652, 10.184, 12.523], [7.133, 1.019, 14.634], [3.399, 9.454, 19.322], [8.427, 4.851, 18.632], [9.826, 4.648, 22.41], [8.783, 4.23, 12.443], [0.292, 2.568, 13.737], [2.459, 6.741, 13.495], [7.69, 7.723, 16.157], [3.562, 7.991, 16.829], [7.43, 7.713, 12.243], [9.122, 5.08, 14.388], [0.693, 2.092, 17.998]]}, "run_times": ["melt and quench of 2 cells with the learned potential PET-MAD, 64 runs (180 atoms): 2,871 to 10,060 s each on 4 vCPUs (AMD EPYC, Intel Xeon).", "r²SCAN relaxation, 128 runs (180 atoms): 181 to 1,734 s each on 16 vCPUs (AMD EPYC, Intel Xeon).", "HSE06 single point, 4 runs (180 atoms): 1,315 to 2,470 s each on 16 vCPUs (Intel Xeon)."]}